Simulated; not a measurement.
{"material": "amorphous Ge₂₃P₇Se₃₉S₃₁", "nominal_atomic_percent": {"Ge": 23.0, "P": 7.0, "S": 31.0, "Se": 39.0}, "how_its_cells_were_made": "A learned potential (a NEP) cooled 6 melts of about 100 atoms (starting temperature 1200 K) at 0.7 K/ps, under 0.3 GPa, and another, PET-MAD, annealed them. VASP, in r²SCAN+rVV10 without spin, then relaxed each glass's atoms and volume at 0 K. The melts were cooled under a load, which was chosen to bring six trial glasses near their measured densities. So fast a quench leaves more disorder than a real glass has, and the composition may really crystallise or unmix.", "cell": "Number 2 of 6. One cell's values scatter about the glass's.", "atoms_in_the_cell": {"Ge": 23, "P": 8, "S": 31, "Se": 39}, "structure": {"method": "A learned potential's quench, last relaxed in r²SCAN+rVV10 by our DFT code.", "cubic_cell_side_angstrom": 14.333, "positions_angstrom": {"Ge": [[6.76, 10.0, 0.27], [10.14, 7.76, 4.34], [4.21, 8.45, 12.48], [2.63, 5.24, 11.16], [3.89, 10.89, 9.63], [10.22, 5.26, 6.57], [2.49, 1.43, 0.69], [8.32, 2.22, 1.7], [13.4, 10.09, 13.72], [12.5, 13.22, 8.34], [7.8, 13.31, 0.78], [2.48, 3.22, 5.0], [3.0, 4.09, 7.71], [11.1, 12.48, 14.14], [0.12, 13.55, 14.07], [2.28, 9.42, 6.9], [11.57, 2.46, 7.72], [10.64, 6.42, 12.35], [10.57, 3.99, 0.5], [8.52, 3.48, 9.17], [10.07, 11.59, 8.49], [4.21, 8.97, 4.31], [5.24, 3.14, 10.14]], "P": [[11.3, 8.15, 9.39], [0.27, 2.7, 9.84], [11.88, 7.16, 1.15], [6.68, 12.17, 8.71], [13.16, 10.9, 10.46], [7.23, 9.88, 3.57], [7.24, 7.51, 12.72], [4.4, 1.33, 3.31]], "S": [[0.35, 0.93, 1.16], [1.06, 3.64, 6.67], [11.54, 3.67, 5.8], [3.49, 2.34, 9.0], [7.82, 9.58, 12.7], [9.08, 12.92, 13.35], [14.31, 12.29, 9.34], [11.26, 10.37, 13.37], [3.95, 8.08, 6.34], [6.97, 1.02, 0.43], [4.44, 4.17, 11.98], [11.65, 11.67, 6.92], [9.85, 5.26, 8.78], [9.74, 9.68, 9.63], [14.27, 0.93, 10.66], [5.68, 10.35, 8.41], [5.72, 7.41, 11.23], [0.35, 10.42, 11.9], [8.35, 9.58, 1.8], [5.96, 12.04, 0.61], [10.13, 7.33, 0.07], [6.12, 8.06, 3.6], [10.77, 13.3, 9.74], [12.09, 5.23, 1.82], [6.5, 4.4, 8.77], [12.16, 7.67, 11.32], [7.58, 2.25, 3.84], [2.22, 9.5, 9.14], [4.28, 4.24, 5.86], [11.31, 7.18, 6.14], [3.79, 14.29, 1.82]], "Se": [[2.29, 8.47, 2.96], [6.63, 1.35, 10.8], [12.53, 3.78, 9.44], [0.21, 8.54, 6.06], [8.21, 12.22, 7.09], [8.65, 6.69, 11.13], [2.16, 13.26, 12.88], [6.38, 0.41, 4.05], [8.41, 2.76, 11.44], [4.88, 8.53, 0.44], [2.87, 0.89, 4.96], [7.47, 12.41, 10.64], [8.25, 4.4, 0.7], [11.37, 4.17, 12.61], [9.05, 13.28, 2.8], [2.54, 11.56, 5.86], [2.89, 3.71, 1.23], [1.42, 4.06, 3.02], [11.82, 8.62, 2.8], [11.21, 12.45, 2.19], [9.28, 1.7, 7.84], [3.54, 13.26, 9.43], [4.6, 11.29, 4.71], [13.76, 7.72, 0.05], [12.48, 13.92, 12.84], [10.67, 1.85, 1.48], [1.17, 7.1, 4.49], [5.23, 13.69, 7.85], [8.89, 9.61, 5.11], [8.05, 5.49, 5.68], [3.01, 6.07, 8.96], [14.25, 11.53, 1.08], [13.27, 9.16, 8.93], [13.05, 0.73, 6.98], [4.12, 10.75, 11.97], [2.85, 1.18, 12.72], [8.89, 5.92, 3.53], [0.58, 4.25, 11.65], [2.2, 7.23, 12.42]]}}, "density": {"method": "The volume that VASP's r²SCAN+rVV10 gave after the learned potential's quench.", "known_error": "It was about 4% under the measured density in 32 chalcogenide glasses and films.", "g_per_cm3": 3.38}, "thermal_conductivity": {"method": "Calculated by the harmonic theory of Allen and Feldman, in r²SCAN+rVV10 without spin, by our plane-wave PAW DFT code. That relaxed the cell's atoms again at its volume, to 0.003 eV/Å, and found its force constants by perturbation theory, at 300 eV and Γ. They were interpolated to 4×4×4 wavevectors, with the long-ranged forces of the Born charges. A mode's diffusivity sums its couplings to the others by the heat flux, and we gave that sum's delta function a Gaussian's standard deviation of 0.52 meV, which is four spacings of the lower half of the modes. The modes have Bose–Einstein statistics, and the structure is frozen at every temperature. Anharmonicity, the long free paths of sound waves, any electrons' heat and a film's interfaces are left out.", "known_error": "It usually reads low, and it failed its check on changes. For about 35 chalcogenide glasses and films at room temperature, it gave a median of about 0.75 of the measured value, and 0.6 to 1.15 for eight in ten. Most bulk selenides read about 0.7, as did Ge₂Sb₂Te₅, the best-measured film, while one laboratory's films and two Te-rich glasses mostly read high. It followed the changes among bulk Ge–Ga–Se glasses, but among like tellurides it did worse than assuming none. Other temperatures are unchecked, and many such glasses soften or crystallise below 600 K.", "at_300_k_w_per_m_k": 0.142, "along_x_y_and_z_at_300_k_w_per_m_k": [0.144, 0.155, 0.126], "by_temperature_w_per_m_k": {"100 K": 0.122, "150 K": 0.132, "200 K": 0.137, "250 K": 0.14, "300 K": 0.142, "400 K": 0.143, "500 K": 0.144, "600 K": 0.145}}, "dielectric_response": {"method": "Perturbation theory in r²SCAN+rVV10 by our DFT code, on one shifted k-point, with the ions' part from the harmonic modes at Γ. One soft mode can dominate that part in a cell.", "known_error": "These weren't checked against measurements, and defect levels in a quenched cell's gap can inflate them. In 99 chalcogenide cells the electronic constant was a median 6% above that of a method in VASP, and the static one 9%.", "electronic_dielectric_constant": 5.58, "static_dielectric_constant": 7.5, "mean_born_charges_e": {"Ge": 2.42, "P": 1.67, "S": -1.31, "Se": -0.73}}, "run_times": ["r²SCAN+rVV10 relaxation, perturbation theory with a field and Allen–Feldman sums in our DFT code (101 atoms): 842 s on 16 vCPUs (AMD EPYC)."]}